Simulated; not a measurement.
{"property": "core-level binding energies and their shifts (XPS)", "surface": "bare monoclinic HfO₂(001)", "species": "GaEt3 (triethylgallium), adsorbed whole. 1 of its C is bonded to 1 Hf of the surface; its Ga is bonded to 1 O of the surface; 1 of its H is bonded to 1 Hf of the surface.", "structure_from": "r²SCAN+rVV10 in our DFT code relaxed it, after a search with a learned potential. It's the lowest structure found in which the adsorbate stays whole, and its reactions, which may lead lower, weren't searched for. In that functional it lies at -1.96 eV from the clean slab and the free adsorbate.", "series": ["Core levels after adsorption of GaEt3 on monoclinic HfO₂(001), changing how the surface is ended"], "slab": "The slab was cut from the bulk crystal, with 4 trilayers, of which the lowest is held. Its back is bare and relaxed. Here its cell has 64 O, 32 Hf, Ga, 6 C and 15 H in all, on 1.06 nm², which makes 0.95 of the added species per nm². The clean face is metastable, as a rearranged form of a slab of 96 atoms lies about 0.4 eV lower in r²SCAN+rVV10.", "definition": "A binding energy is the energy that takes one electron out of that atom's core shell, with the other electrons relaxed and the nuclei held, as in the main line of an X-ray photoelectron spectrum (XPS). It counts from the clean face's vacuum level, with the substrate's own lines held where they are on the clean face, as spectra are aligned in practice. A measured spectrum counts from the sample's Fermi level, and so lies several eV lower, so it's the distances between the lines here, the substrate's included, that compare with one. A shift is this line less the other, so that a positive one is a higher binding energy. Its initial-state part is the change in the depth of the shell's Kohn–Sham level without a hole, and its final-state part is the rest, which is negative where the hole is better screened. Satellites, multiplets and vibrations are left out.", "method": "Plane-wave PAW DFT in VASP 6.6.1, in r²SCAN, HSE06 and PBEsol, all on that one structure, with a cutoff of 450 eV, real-space projectors, Gaussian smearing of 0.05 eV, the Γ point, and the Coulomb kernel cut off across the vacuum. The PAW files are O, Hf_sv_GW, Ga_d, C and H. Each energy is the difference of two self-consistent total energies, with and without the hole (ΔSCF). The hole is spherical and has no spin, and the rest of the core is frozen. The runs have no spin. The electron leaves the slab. Our own classical correction turns the thin slab, with a hole in every cell, into a thick solid with one hole. It treats the hole as a charge in a layered dielectric (after Komsa and Pasquarello, Phys. Rev. Lett. 110, 095505, 2013), whose permittivity is the slab's own answer to a field in r²SCAN. With a hole the bands' fillings are held, with few or no empty bands, so VASP's warnings of too few bands and of their order are expected. The energy is minimised until a step gains under 3 meV, or for at most 16 steps (twice, if those still gain over 30), in PBEsol from the ground state's orbitals, and then in each other functional from the last one's. That aims at the state which grows out of the ground state, though where the hole pulls an empty level down, electrons can drift into it. Charges are Bader's, from critic2, and count the hole's own. They're only a rough guide to a shift, since a hole makes its atom's basin swell, and the border between two atoms of one element moves easily. So a species' gain of Bader electrons overstates what the hole draws from the slab, most of all where its atom is bonded to the surface. A bond here is a distance within about 0.4 Å of the sum of two covalent radii.", "scale": "The calculation gives only differences, so each functional is made to match one measured line of each element, which no shift depends on: Ga 2p3/2 at 1116.4 eV from the Fermi level in gallium (as given by the X-Ray Data Booklet), with HSE06 made to match r²SCAN on GaMe3 gas instead; C 1s at 290.84 eV in CH4 gas (as given by Wang and Chong, 2025); Hf 4f7/2 at 14.2 eV from the Fermi level in hafnium (as given by the X-Ray Data Booklet), with HSE06 made to match r²SCAN on HfCl4 gas instead; O 1s at 539.9 eV in H2O gas (as given by Ozaki et al., 2016). ", "known_errors": "Our lab check was on OH, water and small molecules on oxides, half of them on TiO₂. r²SCAN missed 14 measured shifts between two lines of one element in one sample by 0.30 eV on average, or 11% of their mean size (HSE06 by 0.31 eV and PBEsol by 0.29 eV), and by 1.1 at most, and had the right sign in 14 of the 14 of 0.2 eV or more. It missed 4 distances between lines of unlike elements by 0.34 eV on average, or 0.16% (HSE06 by 0.26 eV and PBEsol by 0.53 eV), and by 0.5 at most. That met our own marks. It had no case like this one, with such a species on this sort of substrate, so these values' errors may be larger. A transition metal's own line in a compound is less sure: r²SCAN missed 6 measured shifts of Ti, Cr, Fe and Co between gases by 0.45 eV on average, or 18% (HSE06 by 0.30 eV). The scale of Ga and Hf is set in a metallic crystal, and carries over to other materials less well. On such scales r²SCAN's binding energies of gases were off from measurements by -0.1 to +0.1 eV for Sn, -1.2 to -0.3 eV for Ti, -1.1 to -0.3 eV for Cr, +0.3 to +0.4 eV for Fe and +0.2 to +0.9 eV for Co (at most 0.3%), and no other element was tested. A distance between such a line and another element's has that error too, and shifts between like compounds should be surer. On the molecules by which we chose the PAW files, r²SCAN's shifts differed on average from those of all-electron PySCF, whose whole core relaxes, by 0.04 eV for Ga (2%; 4 molecules; 0.29 eV in the final-state part alone), 0.05 eV for C (1%; 10 molecules; 0.03 eV in the final-state part alone), 0.04 eV for Hf (2%; 3 molecules; 0.25 eV in the final-state part alone) and 0.03 eV for O (2%; 8 molecules; 0.05 eV in the final-state part alone). In tests on a few insulators and semiconductors, a line moved by 0.03 eV on average and 0.16 at most with the holes twice as far apart, at the same coverage (21 holes, in PBEsol); by 0.03 eV on average and 0.10 at most with a thicker slab (9 holes, in PBEsol); by 0.01 eV on average and 0.08 at most with a finer k-mesh (15 holes, in PBEsol); by 0.03 eV on average and 0.13 at most with a cutoff of 600 eV and exact projectors (9 holes, in r²SCAN). Between our thin slabs of one compound, the distance of the substrate's own lines from each other varies by up to about 0.4 eV (0.7 in SrTiO₃). No shift of a surface species from a free molecule was checked against measurements, and such a one also has the error of the face's vacuum level. The lines are for this coverage, and include the field of the species in the other cells. In three PBEsol tests outside metals, a quarter of the coverage moved a line by 0.14 to 0.37 eV, or 14 to 27% of the species' change to the vacuum level. A line also depends on its structure: bonds 0.02 Å shorter moved one molecule's Hf 4f by 0.22 eV.", "substrate": {"about": "Its own lines are of a hole on one atom near the clean slab's middle, which is only 5 Å under its outermost atoms, moved by their initial-state shifts to the mean of that element's atoms there.", "binding_energy_eV": {"Hf 4f7/2": {"r²SCAN": 22.11, "HSE06": 22.1, "PBEsol": 21.76}, "O 1s": {"r²SCAN": 536.05, "HSE06": 536.04, "PBEsol": 536.18}}, "standard_deviation_of_those_atoms'_levels_in_r²SCAN_eV": {"Hf": 0.02, "O": 0.19}, "electronic_permittivity_in_the_slab's_middle_in_r²SCAN": 4.2, "change_of_the_vacuum_level_from_the_clean_face's_in_r²SCAN_eV": -0.42}, "lines": [{"line": "Ga 2p3/2", "atom": "Ga1", "which_is": "Ga in GaEt3, bonded to 3 C, and to O of the surface", "atoms_like_it_with_itself": 1, "bond_lengths_ang": {"C": [1.97, 1.98, 2.13], "surface O": [1.96]}, "height_over_the_clean_face's_outermost_heavy_atom_ang": 1.9, "binding_energy_eV": {"r²SCAN": 1121.89, "HSE06": 1121.9, "PBEsol": 1121.76}, "shifts": [{"from": "free GaEt3's Ga bonded to 3 C", "eV": {"r²SCAN": -0.88, "HSE06": -0.87, "PBEsol": -0.9}, "initial-state_part_in_r²SCAN_eV": 0.29, "final-state_part_in_r²SCAN_eV": -1.17}], "in_r²SCAN": {"bader_charge_without_and_with_the_hole_e": [1.33, 1.6], "species'_gain_of_bader_electrons_with_the_hole": 0.21, "correction_for_the_hole's_images_already_included_eV": 3.38}}, {"line": "C 1s", "atom": "C2", "which_is": "C in GaEt3, bonded to 2 H, C and Ga, and to Hf of the surface", "atoms_like_it_with_itself": 1, "bond_lengths_ang": {"H": [1.1, 1.11], "C": [1.53], "Ga": [2.13], "surface Hf": [2.53]}, "height_over_the_clean_face's_outermost_heavy_atom_ang": 1.4, "binding_energy_eV": {"r²SCAN": 289.27, "HSE06": 289.34, "PBEsol": 289.37}, "shifts": [{"from": "free GaEt3's C bonded to 2 H, C and Ga", "eV": {"r²SCAN": -0.21, "HSE06": -0.17, "PBEsol": -0.24}, "initial-state_part_in_r²SCAN_eV": 1.24, "final-state_part_in_r²SCAN_eV": -1.45}], "in_r²SCAN": {"bader_charge_without_and_with_the_hole_e": [-0.51, -1.25], "species'_gain_of_bader_electrons_with_the_hole": 0.22, "correction_for_the_hole's_images_already_included_eV": 3.31}}, {"line": "C 1s", "atom": "C3", "which_is": "C in GaEt3, bonded to 2 H, C and Ga", "atoms_like_it_with_itself": 2, "bond_lengths_ang": {"H": [1.09, 1.1], "C": [1.53], "Ga": [1.98]}, "height_over_the_clean_face's_outermost_heavy_atom_ang": 2.3, "binding_energy_eV": {"r²SCAN": 288.89, "HSE06": 288.91, "PBEsol": 288.98}, "shifts": [{"from": "free GaEt3's C bonded to 2 H, C and Ga", "eV": {"r²SCAN": -0.59, "HSE06": -0.61, "PBEsol": -0.63}, "initial-state_part_in_r²SCAN_eV": 0.49, "final-state_part_in_r²SCAN_eV": -1.08}], "in_r²SCAN": {"bader_charge_without_and_with_the_hole_e": [-0.33, -1.14], "species'_gain_of_bader_electrons_with_the_hole": 0.13, "range_of_the_like_atoms'_initial-state_shifts_from_this_one_eV": [0.0, 0.1], "correction_for_the_hole's_images_already_included_eV": 3.47}}, {"line": "C 1s", "atom": "C4", "which_is": "C in GaEt3, bonded to 3 H and C", "atoms_like_it_with_itself": 3, "bond_lengths_ang": {"H": [1.09, 1.1, 1.1], "C": [1.53]}, "height_over_the_clean_face's_outermost_heavy_atom_ang": 2.1, "binding_energy_eV": {"r²SCAN": 289.8, "HSE06": 289.81, "PBEsol": 289.78}, "shifts": [{"from": "free GaEt3's C bonded to 3 H and C", "eV": {"r²SCAN": -0.52, "HSE06": -0.52, "PBEsol": -0.56}, "initial-state_part_in_r²SCAN_eV": 0.75, "final-state_part_in_r²SCAN_eV": -1.27}], "in_r²SCAN": {"bader_charge_without_and_with_the_hole_e": [-0.02, -1.1], "species'_gain_of_bader_electrons_with_the_hole": 0.12, "range_of_the_like_atoms'_initial-state_shifts_from_this_one_eV": [-0.19, 0.05], "correction_for_the_hole's_images_already_included_eV": 3.42}}, {"line": "Hf 4f7/2", "atom": "Hf5", "which_is": "surface Hf bonded to 5 O and H, and to C of the species", "atoms_like_it_with_itself": 1, "bond_lengths_ang": {"O": [1.98, 2.05, 2.06, 2.15, 2.38], "H": [2.25], "species C": [2.53]}, "height_over_the_clean_face's_outermost_heavy_atom_ang": -0.8, "binding_energy_eV": {"r²SCAN": 22.15, "HSE06": 22.18, "PBEsol": 21.78}, "shifts": [{"from": "the substrate's own line", "eV": {"r²SCAN": 0.04, "HSE06": 0.08, "PBEsol": 0.02}, "initial-state_part_in_r²SCAN_eV": 0.1, "final-state_part_in_r²SCAN_eV": -0.06}], "in_r²SCAN": {"bader_charge_without_and_with_the_hole_e": [2.57, 2.63], "correction_for_the_hole's_images_already_included_eV": 3.1}}, {"line": "O 1s", "atom": "O6", "which_is": "surface O bonded to 2 Hf, and to Ga of the species", "atoms_like_it_with_itself": 1, "bond_lengths_ang": {"Hf": [2.03, 2.15], "species Ga": [1.96]}, "height_over_the_clean_face's_outermost_heavy_atom_ang": 0.0, "binding_energy_eV": {"r²SCAN": 535.68, "HSE06": 535.65, "PBEsol": 535.79}, "shifts": [{"from": "the substrate's own line", "eV": {"r²SCAN": -0.37, "HSE06": -0.4, "PBEsol": -0.39}, "initial-state_part_in_r²SCAN_eV": -0.36, "final-state_part_in_r²SCAN_eV": -0.01}], "in_r²SCAN": {"bader_charge_without_and_with_the_hole_e": [-1.32, -0.8], "correction_for_the_hole's_images_already_included_eV": 3.16}}], "agreement_of_the_functionals": {"shifts_whose_sign_they_agree_on": 5, "shifts_whose_sign_they_disagree_on": 0, "other_shifts_within_0.1_eV_of_zero_in_one_or_more": 1, "their_mean_span": "0.04 eV, or 10% of the shifts' mean size"}, "clean_face's_top_atoms'_binding_energies_in_r²SCAN_eV": ["O bonded to 2 Hf, 0.3 Å deep: 535.15", "Hf bonded to 5 O, 0.9 Å deep: 22.14", "Hf bonded to 6 O, 1.1 Å deep: 21.97", "O bonded to 3 Hf, 1.7 Å deep: 536.33", "O bonded to 4 Hf, 2.0 Å deep: 536.36", "O bonded to 4 Hf, 2.6 Å deep: 536.13"], "structure": {"about": "In Å, with z along the outward normal. The atoms with lines are numbered, and the rest of the species and the slab's nearest atoms follow.", "cell_ang": [[10.179, 0.0, 0.0], [0.0, 10.368, 0.0], [0.0, 0.0, 24.0]], "atoms": ["Ga1 0.00 0.00 0.00", "C2 0.15 -2.07 -0.47", "C3 1.72 0.84 0.47", "C4 -2.95 0.14 0.25", "Hf5 0.92 -1.01 -2.64", "O6 -0.34 0.54 -1.85", "C 1.50 2.30 0.87", "H 2.43 2.86 0.99", "H 0.91 2.84 0.12", "H 0.94 2.37 1.81", "H 2.20 0.30 1.29", "H 2.44 0.78 -0.36", "C -1.65 0.23 1.05", "H -3.02 -0.84 -0.24", "H -3.84 0.26 0.86", "H -3.00 0.92 -0.52", "H -1.59 1.20 1.55", "H -1.65 -0.52 1.85", "C 1.04 -2.66 0.64", "H 2.09 -2.49 0.42", "H 0.82 -2.19 1.61", "H 0.88 -3.73 0.75", "H -0.91 -2.26 -0.25", "H 0.35 -2.75 -1.32", "O 2.10 0.35 -3.47", "Hf -1.55 1.69 -3.01", "O 0.13 -2.48 -3.84", "O 2.57 -2.16 -2.21", "O -0.35 5.43 -1.87", "O -0.27 0.04 -4.41", "O -2.66 -2.22 -2.18", "Hf -1.46 -3.59 -2.98", "O -2.71 3.02 -2.12", "O 2.45 3.00 -2.15", "Hf -4.19 -0.92 -2.75", "O -5.44 0.33 -1.86", "Hf 3.59 1.59 -2.97", "O 0.06 2.73 -3.90", "O -2.96 0.38 -3.52", "Hf 0.92 4.23 -2.78", "Hf 1.22 1.17 -5.30", "O 2.88 -2.82 -4.91", "O 2.15 5.55 -3.52"]}, "run_times": ["the ground state of a slab in VASP, in PBEsol and then r²SCAN and then HSE06, with its answer to a field (118 atoms): 1,826 s on 16 vCPUs (AMD EPYC).", "a core hole of a slab in VASP, in PBEsol and then r²SCAN and then HSE06, 6 runs (118 atoms): 1,129 to 1,896 s each on 16 vCPUs (AMD EPYC, Intel Xeon)."]}